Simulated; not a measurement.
{"formula": "FeIr5Al4", "space_group": "P4/mmm", "property": "optical response and colour of a metal", "method": {"name": "r²SCAN", "program": "dft", "known_error": "In our tests on 21 metals, its reflectance near 633 nm missed the measured one by 4 percentage points in the median, but by 19 to 28 in copper, TiN and AuAl₂, and in an earlier test by 38 in VN."}, "notes": ["The spectrum is that of independent particles, without local fields or spin–orbit coupling. The free electrons' damping isn't calculated, but taken as 0.1 eV. The transitions between bands are smeared by 0.1 eV, and their lifetimes, which would smooth peaks and dips, are left out.", "A reflectance is a flat surface's at normal incidence, and the colour is that of its mirror reflection in daylight. They and ε are means over polarisations. The film is free-standing and has that mean ε, and the sunlight is AM1.5G. The sphere is far smaller than the wavelength, and a value for a range is a mean over photon energy.", "These are the figures of the magnetic order that is given, and can change much with that order. The plasma energy and colour can be far off if the moments are false.", "The lowest plasmon is taken as the first energy at which ε₁ rises through zero with an ε₂ under 2, or under 5 if that zero is sharp.", "The remaining notes are on the crystal's structure and ground state.", "r²SCAN puts the magnetic metals Cr, Fe and Co too low in energy beside many of their compounds, so one that has been made can seem unstable, most of all where that element is among its competing phases.", "r²SCAN can give a metal moments that are too large, or that the real one lacks, and can choose the wrong order."], "structure": {"cell": {"a": 2.988, "c": 15.051}, "sites": [["Fe", "1a", 0, 0, 0], ["Ir", "1d", 0.5, 0.5, 0.5], ["Ir", "2h", 0.5, 0.5, 0.1029], ["Ir", "2h", 0.5, 0.5, 0.3017], ["Al", "2g", 0, 0, 0.1994], ["Al", "2g", 0, 0, 0.4]], "relaxed_in": "r²SCAN", "starting_structure": "a calculated one from the Alexandria database"}, "values": {"unscreened_plasma_energy_of_free_electrons_eV": 3.82, "least_unscreened_plasma_energy_over_polarisations_eV": 2.87, "polarisation_of_plasmon_and_onset": "across c", "lowest_plasmon_eV": null, "interband_onset_eV": null, "reflectance_percent": {"450 nm": 47, "550 nm": 45, "633 nm": 47, "650 nm": 48}, "permittivity_at_633_nm": {"ε1": 5.5, "ε2": 17}, "interband_ε2": {"0.5 eV": 36, "0.75 eV": 30, "1 eV": 26, "1.25 eV": 24, "1.5 eV": 22, "2 eV": 17, "3 eV": 16, "5 eV": 8.4}, "colour_CIELAB": {"L*": 73, "a*": 2, "b*": -1, "C*": 2}, "sunlight_absorbed_by_an_opaque_piece_percent": 48, "daylight_through_a_10_nm_film_percent": 27, "width_of_hyperbolic_range_eV": 0.0, "absorption_of_a_small_sphere_in_water_um2_per_um3": {"400 to 700 nm": 12, "700 to 1350 nm": 5.6}, "mean_interband_ε2_from_800_to_2500_nm": 27}, "ground_state": {"method": "r²SCAN", "program": "dft", "energy_above_hull_meV_per_atom": 7, "magnetic_order": "ferromagnetic"}, "notes_on_the_results": {"notes": ["The free electrons' plasma energy is 3.82 eV (4.2 across c and 2.9 along c). The plasmon is given for light polarised across c, where the crystal conducts best. That polarisation's ε₁ first rises through zero at 1.11 eV, but with an ε₂ of 24 that is too damped to count as a plasmon. That polarisation has no plasmon up to 24 eV.", "Up to 8 eV, the mean ε₂ of the transitions between bands has local peaks of 36 at 0.6 eV and 8.4 at 7.4 eV. For light polarised across c, the ε₂ of the transitions between bands is already over 1 at 0.3 eV, the lowest energy that is looked at, so no onset is given.", "The absorption of a small sphere of it in water has no strong, clear peak between 0.5 and 5 eV, but rises to 58 μm² per μm³ by 5 eV. The sphere's plasmon needs ε₁ near −3.5 and a small ε₂.", "From 0.35 eV to 1.10 eV, ε₁ is negative for one polarisation and positive for another, and that is the widest of several such stretches. But to count as hyperbolic it has to be larger in size than ε₂ in both, and no such range is 0.05 eV wide. Within that stretch it comes nearest at 0.44 eV, where ε is −48 + 50i across c and 19 + 51i along c."]}, "run_times": {"this_property": ["r²SCAN single point with independent-particle optics (10 atoms, 676 k-points, 338-point k-mesh for the optics, 133 bands, k·p interpolation between the k-points, spin-polarised): 3.8 min on 4 vCPUs (AMD EPYC)."]}}